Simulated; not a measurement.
{"formula": "ScOF", "space_group": "P2_1/c", "property": "Seebeck coefficient against doping and temperature", "of": {"carriers": "electrons"}, "method": {"name": "Boltzmann equation at a constant relaxation time, on HSE06's bands with spin–orbit coupling, as our own script fitted them to its levels and r²SCAN's", "program": "The DFT code and BoltzTraP2 26.3.1"}, "notes": ["BoltzTraP2 interpolated the bands from 351 k-points that symmetry leaves distinct, and misses further points near the edges by about 1 meV.", "Each mass is that of one parabolic band with as many electrons and the same conductivity or Seebeck coefficient.", "The values without an axis are for grains of all orientations side by side. In so low a symmetry the axes are the conductivity's principal ones, which are found anew at each doping and temperature.", "While one sign of carrier conducts, the coefficient depends on how the relaxation time changes with energy, and not on its length. The second set of values has scattering in proportion to the density of states, which in doped crystals missed measurements by more, nearly always falling short, and sometimes had the wrong sign.", "Doping only moves the Fermi level in the static crystal's bands, which is crude at 10²¹ per cm³. Phonon drag and polarons are left out, and whether the crystal can be so doped or so heated isn't calculated.", "The remaining notes are on the crystal's structure and ground state.", "The gap in r²SCAN is typically 20 to 30% too narrow, by our tests."], "caution": "Some of these results are doubtful; see the notes after them.", "values": {"net_doping_per_cm3": [1e+18, 1e+19, 1e+20, 1e+21], "seebeck_coefficient_microvolt_per_K": {"300 K": [-683, -486, -298, -154], "600 K": [-808, -610, -413, -225], "900 K": [-852, -654, -456, -260]}, "seebeck_coefficient_with_scattering_by_density_of_states_microvolt_per_K": {"300 K": [-568, -371, -182, -57], "600 K": [-706, -508, -313, -144], "900 K": [-782, -584, -387, -202]}, "seebeck_coefficient_by_axis_microvolt_per_K": {"best conducting": {"300 K": [-658, -461, -280, -178], "600 K": [-836, -637, -440, -247], "900 K": [-870, -672, -474, -276]}, "second": {"300 K": [-710, -512, -313, -102], "600 K": [-759, -561, -364, -218], "900 K": [-845, -647, -448, -251]}, "third": {"300 K": [-694, -497, -312, -170], "600 K": [-807, -608, -411, -181], "900 K": [-813, -615, -417, -225]}}, "conductivity_over_relaxation_time_1e18_per_ohm_m_s": {"300 K": [0.0087, 0.087, 0.85, 7.3], "600 K": [0.0067, 0.067, 0.66, 6.3], "900 K": [0.0056, 0.056, 0.56, 5.4]}, "conductivity_over_relaxation_time_by_axis_1e18_per_ohm_m_s": {"best conducting": {"300 K": [0.012, 0.12, 1.1, 10], "600 K": [0.0099, 0.099, 0.99, 9.9], "900 K": [0.0092, 0.092, 0.92, 9.1]}, "second": {"300 K": [0.0087, 0.087, 0.86, 6.2], "600 K": [0.0054, 0.053, 0.52, 4.5], "900 K": [0.0039, 0.039, 0.39, 3.7]}, "third": {"300 K": [0.0058, 0.058, 0.57, 5.4], "600 K": [0.0048, 0.048, 0.47, 4.3], "900 K": [0.0036, 0.036, 0.36, 3.2]}}, "fermi_level_above_the_conduction_band_bottom_eV": {"300 K": [-0.13, -0.07, -0.01, 0.07], "600 K": [-0.34, -0.22, -0.1, 0.03], "900 K": [-0.58, -0.4, -0.22, -0.03]}, "conductivity_mass_in_electron_masses": {"300 K": [3.2, 3.2, 3.3, 3.9], "600 K": [4.2, 4.2, 4.2, 4.5], "900 K": [5.0, 5.0, 5.1, 5.3]}, "seebeck_mass_in_electron_masses": {"300 K": [4.4, 4.4, 4.7, 6.3], "600 K": [5.7, 5.7, 5.8, 6.0], "900 K": [5.4, 5.4, 5.4, 5.3]}, "highest_power_factor_over_relaxation_time_1e10_W_per_m_K2_s": {"300 K": 17, "600 K": 32, "900 K": 36}, "doping_at_that_power_factor_per_cm3": {"300 K": 1e+21, "600 K": 1e+21, "900 K": 1e+21}, "seebeck_coefficient_at_that_power_factor_microvolt_per_K": {"300 K": -154, "600 K": -225, "900 K": -260}, "gap_of_these_bands_eV": 6.4}, "structure": {"cell": {"a": 5.167, "b": 5.146, "c": 5.236, "beta": 99.79}, "sites": [["Sc", "4e", 0.1918, 0.0275, 0.2876], ["O", "4e", 0.0441, 0.7462, 0.5123], ["F", "4e", 0.4424, 0.1724, 0.6598]], "relaxed_in": "r²SCAN", "starting_structure": "a calculated one from the Materials Project"}, "ground_state": {"method": "r²SCAN", "program": "dft", "energy_above_hull_meV_per_atom": 0, "magnetic_order": "none"}, "notes_on_the_results": {"notes": ["The bands are r²SCAN's, corrected by a fit to HSE06's own levels at 47 k-points. Near the edges the fit misses a point that is left out of it by about 2 meV, on average.", "The bands have a gap of 6.40 eV, against a gap of 5.04 eV in r²SCAN with spin–orbit coupling.", "Within 0.3 eV of their bottom, the conduction bands have minima at the zone-boundary point k = (0.5, 0, 0) (one valley) and at a point near k = (0.5, 0.22, 0) (2 valleys, 0.11 eV higher). Here k is in the reciprocal axes of the conventional cell. Valleys with a barrier of under 15 meV between them count as one.", "The highest power factor is sought among the dopings of 10¹⁷ to 10²¹ per cm³ that give the coefficient the carriers' own sign, and leave the Fermi level within 0.5 eV of the gap. At 300, 600 and 900 K it is still rising at one of those limits.", "The remaining notes are on the crystal's structure and ground state.", "Learned potentials relaxed some other structures of this formula and put them higher, and DFT didn't calculate them, so one may still be lower."], "on_the_method": {"known_error": "In our only tests with gaps over 1 eV in r²SCAN, on three oxides and TiCoSb, whose gaps reach 2.2 eV, it fell short of all 14 measured coefficients, typically by a third."}}, "run_times": {"this_property": ["r²SCAN+SOC single point with band energies, 6 runs (12 atoms, 72 k-points): from 8 s (bands at 7 k-points) to 19 s (bands at 99 k-points) on 16 vCPUs (AMD EPYC), summing to 87 s.", "Gaussian-process model of a hybrid's correction to the bands, 3 runs: 1 to 2 s each on 4 vCPUs (AMD EPYC), summing to 5 s.", "HSE06+SOC single point with band energies, 2 runs (12 atoms, 36 k-points, light settings): 83 s (bands at 14 k-points) and 1.7 min (bands at 18 k-points) on 16 vCPUs (AMD EPYC).", "BoltzTraP2, band interpolation and Boltzmann transport (12 atoms, 12 bands, 351 irreducible k-points): 6 s on 4 vCPUs (AMD EPYC).", "BoltzTraP2, band interpolation and search for valleys (12 atoms, 12 bands, 351 irreducible k-points): 2 s on 4 vCPUs (AMD EPYC).", "Together these used 73 vCPU-minutes."]}}